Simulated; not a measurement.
{"formula": "HfB2O5", "space_group": "P2_1/c", "property": "the elastic constants, and the bulk, shear and Young's moduli", "method": {"name": "small strains, starting from the crystal as relaxed in rev-vdW-DF2", "program": "VASP 6.6.1", "run_in": "rev-vdW-DF2", "as_run": ["VASP strained the relaxed crystal, in rev-vdW-DF2."], "in_general": "The cell is strained slightly along each independent direction, its atoms are relaxed, and the elastic constants are read from the stresses, in the ground state's own method and magnetic order. The moduli are Hill's means for a dense polycrystal at 0 K. They say how a perfect crystal gives at first, and nothing of when it yields or breaks. Our DFT code, VASP or ABINIT gives the forces and stresses, and our own scripts fit the constants to them. Outside our DFT code they also relax the atoms, and they correct VASP's stress for its cutoff."}, "notes": ["VASP strained the relaxed crystal, in rev-vdW-DF2."], "structure": {"cell": {"a": 4.393, "b": 6.928, "c": 8.995, "beta": 90.75}, "sites": [["Hf", "4e", 0.0014, 0.1127, 0.1708], ["B", "4e", 0.464, 0.0865, 0.6661], ["B", "4e", 0.4735, 0.7287, 0.5766], ["O", "4e", 0.2128, 0.5899, 0.8212], ["O", "4e", 0.2322, 0.5961, 0.5319], ["O", "4e", 0.3027, 0.1553, 0.8078], ["O", "4e", 0.3283, 0.6055, 0.1507], ["O", "4e", 0.3453, 0.2213, 0.5543]], "relaxed_in": "rev-vdW-DF2", "starting_structure": "a calculated one from the Materials Project"}, "values": {"bulk_modulus_in_GPa": 230, "shear_modulus_in_GPa": 141, "Young's_modulus_in_GPa": 352}, "notes_on_the_results": {"notes": ["Elastic constants in GPa (atoms relaxed under strains of about 1%, x along a and y in the plane of a and b): C₁₁ = 400, C₁₂ = 142, C₁₃ = 108, C₂₂ = 447, C₂₃ = 152, C₃₃ = 440, C₄₄ = 151, C₅₅ = 135, C₆₆ = 132, C₁₅ = −27.8, C₂₅ = −1.2, C₃₅ = −27.0, C₄₆ = −9.4.", "A polycrystal, by Hill's mean: bulk modulus 230 GPa, shear modulus 141 GPa, Young's modulus 352 GPa, Poisson's ratio 0.24."]}, "run_times": {"this_calculation": ["The learned potential PET-OMat, finite-difference Hessian to precondition DFT's relaxation, 9 runs (32 atoms): 14 to 21 s each on 4 vCPUs (AMD EPYC), summing to 2.6 min.", "VASP, rev-vdW-DF2 relaxation in a fixed cell for the elastic constants, 9 runs (32 atoms, 72 k-points): from 3.1 min (2 steps) to 13 min (3 steps) on 32 vCPUs (AMD EPYC), summing to 76 min.", "Together these used 41 vCPU-hours."]}}